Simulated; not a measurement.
{"formula": "Pd2PtBi2", "space_group": "R-3m", "property": "electric field gradients and quadrupole couplings", "method": {"name": "r²SCAN", "program": "our DFT code", "known_error": "These runs use's own PAW data, which differ from the ground state's."}, "notes": ["Spin–orbit coupling is left out, which can move the gradients at and beside Pt and Bi. In our tests it moved some heavy elements' by next to nothing, and Bi's in Bi₂Se₃ by over half.", "We haven't compared a gradient at Pt with measurement, so the known error doesn't cover it."], "caution": "Some of these results are doubtful; see the notes after them.", "values": {"sites": {"Pd": {"Vzz_1e21_V_per_m2": -5.22, "asymmetry": 0.0, "isotope": "105Pd", "quadrupole_coupling_size_MHz": 83.3, "highest_NQR_line_MHz": 25.0}, "Pt": {"Vzz_1e21_V_per_m2": -14.3, "asymmetry": 0.0}, "Bi": {"Vzz_1e21_V_per_m2": 4.97, "asymmetry": 0.0, "Vzz_axis": "along c", "isotope": "209Bi", "quadrupole_coupling_size_MHz": 50.7, "highest_NQR_line_MHz": 8.45}}}, "structure": {"cell": {"a": 4.191, "c": 20.957}, "sites": [["Pd", "6c", 0, 0, 0.1356], ["Pt", "3a", 0, 0, 0], ["Bi", "6c", 0, 0, 0.4061]], "relaxed_in": "r²SCAN", "starting_structure": "a calculated one from the Alexandria database"}, "ground_state": {"method": "r²SCAN", "program": "our DFT code", "energy_above_hull_meV_per_atom": 63, "magnetic_order": "none"}, "notes_on_the_results": {"notes": ["The gradients are for atoms at rest. Vzz is the tensor's principal value of largest size. A coupling is the size of eQVzz/h, for the isotope's tabulated quadrupole moment Q (Stone, IAEA, INDC(NDS)-0833, 2021, and for Bi arXiv:2503.19488).", "By Löwdin's projections in our DFT code, Bi's p orbital along the axis of Vzz holds 1.04 electrons, and the two across it 1.03 each on average. These counts move charge from anions to cations, so they compare only between sites with like neighbours, and to about 0.03 electron. In our tests an imbalance of under 0.2 electron followed the gradient poorly.", "The gradient at Pd and Pt is what is left of large parts that cancel. In our repeats of gradients over 0.3 × 10²¹ V/m² that passed our other checks, our DFT code's and VASP's sizes differed by over a quarter at 3 of 36 sites of Pd.", "At Pd and Pt, a coarser mesh of k-points may change the gradient by up to a quarter, or by 0.04 × 10²¹ V/m² where it is small.", "The remaining notes are on the crystal's structure and ground state.", "The crystal's relaxation began in space group C2/m with 5 atoms in the primitive cell, and ended within 0.03 Å of the higher symmetry of space group R-3m."]}, "run_times": {"this_property": ["Our DFT code, r²SCAN single point with electric field gradients (5 atoms, 4,000 k-points): 30 s on 16 vCPUs (Intel Xeon).", "Our DFT code, r²SCAN single point with electric field gradients on a coarser k-mesh as a check (5 atoms, 1,800 k-points): 34 s on 4 vCPUs (Intel Xeon).", "Our DFT code, r²SCAN single point (5 atoms, 864 k-points): 40 s on 4 vCPUs (AMD EPYC).", "Together these used 13 vCPU-minutes."]}}